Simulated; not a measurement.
{"formula": "K2SeO4", "space_group": "Pnma", "property": "large polarons", "method": {"name": "r²SCAN, by Fröhlich's model and Feynman's solution of it, from the band masses, the Born charges and the vibrations at Γ", "program": "dft", "known_error": "In our tests on six simple semiconductors and halides, the electrons' coupling lay within 20% of the value that follows from measurements in five (listed by Devreese, arXiv:cond-mat/0004497) and was half of it in CuCl (whose measured phonon we took from memory), and holes, edges of d or f bands and compounds of Pb, Bi or Po weren't tested."}, "notes": ["Spin–orbit coupling is left out. Where an edge is made of the levels of Se, other than s levels, it can change that carrier's mass severalfold, and the other values change with the mass.", "Masses are in electron masses, at the polar phonons' energy from each band edge, and α is the Fröhlich coupling. The model leaves out short-range forces, which can trap a carrier whatever its α.", "Here k is in the reciprocal vectors of the cell that is given.", "The remaining notes are on the crystal's structure and ground state.", "The gap in r²SCAN is typically 20 to 30% too narrow, by our tests."], "caution": "Some of these results are doubtful; see the notes after them.", "values": {"electron_frohlich_coupling": null, "electron_polaron_binding_meV": null, "electron_polaron_mass_m_e": null, "hole_frohlich_coupling": null, "hole_polaron_binding_meV": null, "hole_polaron_mass_m_e": null, "mean_longitudinal_polar_phonon_meV": null}, "structure": {"cell": {"a": 7.628, "b": 5.954, "c": 10.422}, "sites": [["K", "4c", 0.0043, 0.25, 0.2055], ["K", "4c", 0.3353, 0.25, 0.9183], ["Se", "4c", 0.2774, 0.25, 0.5795], ["O", "4c", 0.192, 0.25, 0.4336], ["O", "4c", 0.4922, 0.25, 0.5738], ["O", "8d", 0.2068, 0.024, 0.655]], "relaxed_in": "r²SCAN", "starting_structure": "a measured one from the Crystallography Open Database"}, "ground_state": {"method": "r²SCAN", "program": "dft", "energy_above_hull_meV_per_atom": 0, "magnetic_order": "none"}, "notes_on_the_results": {"notes": ["A vibration at Γ is too near zero to tell whether the crystal would distort. It lies at 21i cm⁻¹, and its kinetic energy is 62% O, 23% K and 16% Se.", "ε∞ is 2.41. What follows is for the undistorted crystal, and leaves out any vibration that stays imaginary with the long wave's own field. By the others, 1/ε∞ − 1/ε₀, as a mean over directions, is 0.281. The longitudinal polar modes that screen most lie between 14 and 113 meV. One mean stands for them only roughly. Of all this, only ε∞ counts as a value.", "Electrons, at Γ: the conductivity mass is 0.58, and α uses ⟨√m⟩² = 0.58. Summed over the polar modes, α is 4.84, and with a mean phonon of 30 meV the length √(ħ/2mω) is 14.7 Å. The polaron is bound by 158 meV, and its mass is 2.1. None of these numbers for the electrons counts as a value, since the crystal may distort.", "Holes, at Γ: the conductivity mass is 1.6, and α uses ⟨√m⟩² = 5.5. Summed over the polar modes, α is 14.72, and with a mean phonon of 31 meV the length √(ħ/2mω) is 4.8 Å. The polaron is bound by 793 meV, and its mass is 100. With the band's anisotropy, the coupling is taken to add to the polaron's mass as α = 8.98 would in a round band. The polaron's binding and mass are unsure, since so strongly coupled a carrier may well trap itself and hop, which a large polaron's model doesn't describe. Another valley at the zone-boundary point k = (0, 0.5, 0.5), 0.06 eV further from the gap, is left out. None of these numbers for the holes counts as a value, since the crystal may distort, and since in some directions their band turns back short of the energy at which its mass is fitted, which can make the conductivity mass several times too light."]}, "run_times": {"this_property": ["r²SCAN DFPT Γ-point phonons, permittivity and Born charges with their ground state (28 atoms, 24 k-points, further k-points of its own for the field's response): 93 s on 16 vCPUs (AMD EPYC).", "r²SCAN single point with band energies, 3 runs (28 atoms, 24 k-points): from 9 s (bands at 14 k-points) to 15 s (bands at 56 k-points) on 16 vCPUs (AMD EPYC), summing to 33 s.", "r²SCAN single point with band energies (28 atoms, 24 k-points, bands at 4 k-points): 19 s on 4 vCPUs (AMD EPYC).", "Together these used 35 vCPU-minutes."]}}